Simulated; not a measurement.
{"step": "SiH2Cl2* → SiH2Cl* + Cl*", "covered_by": "N(CH3)2*, 5 in the cell, or 3.7 a nm²", "face": "Mo₃Si(110)", "about": "Part of a network of reactions for the thermal atomic layer deposition of Mo3Si on itself. The slab was cut from the crystal at rev-vdW-DF2's lattice (a = 4.891 Å), and is 6.7 Å thick, with its lowest 44% of atoms held and Si outermost. In rev-vdW-DF2 it had the lowest surface energy of 15 endings of 5 low-index faces that aren't polar, each in its smallest cell, at chemical potentials midway between those of the film's equilibria with its two neighbouring solids. In rev-vdW-DF2's tests of this slab with Cl, CO and an adatom, a finer k-mesh than the energies' moved an energy of adsorption by up to 0.008 eV (0.5%), a wider cell (where the site was the same) by 0.005 eV (0.3%), and more held layers by 0.05 eV (3.1%), where the percentages are of those energies' mean size.", "method": "Plane-wave PAW DFT in our DFT code. rev-vdW-DF2 made the structures and vibrations, from starts that learned potentials proposed, and r²SCAN+rVV10, optB88-vdW and RPBE are single points on those structures. optB88-vdW is close kin to rev-vdW-DF2, so their agreement shows little. RPBE has no dispersion, so it binds large fragments too weakly, to the slab and to each other. A star marks what is adsorbed. Energies are electronic, with no zero-point energy unless they say so. PET-MAD ran with D3 dispersion. The slab is Mo48Si24, with its lowest 32 atoms held, in a cell of 1.35 nm² by 22.5 Å, with a dipole correction. Its k-mesh is 2×2 shifted for structures and 3×3 shifted for energies, which are extrapolated from a Gaussian smearing of 0.2 eV. Each energy had a search for lower electronic states. rev-vdW-DF2's also tested for a magnet, and the other methods have spin only where it found one. In a bond or a structure the slab's atoms are marked (s) and the layer's (l), and z is from the slab's highest atom under the layer alone. Atoms count as bonded within 1.22 times the sum of their covalent radii plus 0.1 Å, and hollows of different stacking aren't told apart. Wavenumbers are with the slab held still, so by the reduced mass the stretch of a bond to one of its atoms is too low, by up to about half where that atom is much the lighter. The layer is held still too, so the stretch of a heavy atom's bond to one of its light atoms can be several times too low. The layer's copies are spectators, and whatever the equation names is added to them. Every structure has that same count, which stay whole on the slab but are arranged anew, and its energy is taken against the layer alone, as its own search arranged it, which needn't be the lowest way. What is added can squeeze the spectators into the rest of a small cell, which can cost more than on a wide face at this coverage. Only a metal atom that is added, bare or in a complex, may bond to spectators, and not if one of its ligands is their like. Any other bond to one counts as another species, and so as another step. Whether such a layer would form, or last at a process's temperature, isn't tested here. Each reactant and product is at its lowest found, in a cell of its own with the whole layer. But SiH2Cl2* was sought by landing the free molecule, so a lower form may lie behind a barrier. A path may pass through such a form, and the values still count from the given one.", "the_layer_alone_in_rev-vdW-DF2": {"copies_by_their_bonds": {"N to 1 Mo and 1 Si": 3, "N to 1 Si": 2}}, "search": "The learned potential PET-MAD began 18 scans and 40 guesses with the bonds half made, tried tops in 64 further arrangements of the spectators, and refined the lowest. DFT tried 2 of its lowest paths, and a lower one may exist. Moves between sites, of the spectators too, are taken to be faster than the step.", "known_errors": ["Against 15 barriers of small molecules on Ru, Rh, Ir and NiAl, derived from measurements (three are those of functionals that match molecular beams, one of them RPBE), the mean absolute error was 0.41 eV (46% of the mean size) in rev-vdW-DF2, 0.50 (55%) in r²SCAN+rVV10, 0.35 (39%) in optB88-vdW and 0.16 (18%) in RPBE. On average rev-vdW-DF2 put the 7 from the gas 0.56 eV (77%) too low, the 5 splittings on the surface 0.29 eV (31%) too low and the 3 recombinations 0.28 eV (22%) too high. In rev-vdW-DF2, 29 differences between them of over 0.2 eV (0.87 on average) were 58% off, and 86% had the right sign. So rev-vdW-DF2 missed our pass mark (0.2 eV and 25%, with differences under 50% off and 85% right in sign). RPBE met it. Trends between faces are barely tested. No measured case had a halogen, a precursor or a large ligand, or was on Mo or a silicide.", "That check is of clean faces. Among spectators only two values were checked, water's binding among O on Ru and CO's barrier to burning among O on Rh (with 0.44 of a layer, against the measured 0.5), and the mean absolute error was 0.18 eV (20% of the mean size) in rev-vdW-DF2, 0.33 (37%) in r²SCAN+rVV10, 0.18 (21%) in optB88-vdW and 0.27 (30%) in RPBE. These are too few for a pass.", "A lower arrangement may exist. A fragment that is no step's reactant has seldom had such a start.", "Of 161 random states and tops on covered faces, a search twice as long from another seed found one lower by over 0.1 eV for 29 (18%), by 1.12 eV at most, and only a higher one for 25. It found one for 1 of the 2 that had none.", "In 14 random cases with no spin in the narrower cells, VASP's r²SCAN+rVV10 gave the saddles' heights over their two ends within 0.008 eV of this program's on average (1.0% of their mean size), and 0.04 eV at worst."], "outcome": "The top is a saddle that was converged on DFT's forces, with a negative curvature along its mode. DFT relaxations from its two sides gave the structures before and after it. Those could stop at 0.05 eV/Å, so either may be a shelf and no true minimum.", "top_above_the_reactants_eV": {"covered": {"rev-vdW-DF2": 0.35, "r²SCAN+rVV10": 0.4, "optB88-vdW": 0.46, "RPBE": 0.78, "range": "0.43 eV, 86% of their mean size (0.11 eV without RPBE)"}, "clean": {"rev-vdW-DF2": 0.31, "r²SCAN+rVV10": 0.32, "optB88-vdW": 0.33, "RPBE": 0.35}}, "top_above_the_free_molecule_eV": {"covered": {"rev-vdW-DF2": -0.85, "r²SCAN+rVV10": -1.04, "optB88-vdW": -0.8, "RPBE": 0.53, "range": "1.57 eV, 195% of their mean size (0.24 eV without RPBE)", "signs": "differ, but only by RPBE's"}, "clean": {"rev-vdW-DF2": -1.25, "r²SCAN+rVV10": -1.35, "optB88-vdW": -1.11, "RPBE": -0.42}}, "top_above_the_products_eV": {"covered": {"rev-vdW-DF2": 0.35, "r²SCAN+rVV10": 0.23, "optB88-vdW": 0.51, "RPBE": 0.25, "range": "0.28 eV, 84% of their mean size (0.28 eV without RPBE)"}, "clean": {"rev-vdW-DF2": 0.21, "r²SCAN+rVV10": 0.09, "optB88-vdW": 0.29, "RPBE": 0.18}}, "reaction_energy_eV": {"covered": {"rev-vdW-DF2": 0.0, "r²SCAN+rVV10": 0.17, "optB88-vdW": -0.05, "RPBE": 0.53, "range": "0.58 eV, 309% of their mean size (0.22 eV without RPBE)", "signs": "differ"}, "clean": {"rev-vdW-DF2": 0.11, "r²SCAN+rVV10": 0.23, "optB88-vdW": 0.04, "RPBE": 0.17}}, "rise_of_the_top_from_the_clean_face_eV": {"rev-vdW-DF2": 0.4, "r²SCAN+rVV10": 0.31, "optB88-vdW": 0.31, "RPBE": 0.95, "range": "0.64 eV, 130% of their mean size (0.09 eV without RPBE)", "signs": "agree"}, "entrance": "PET-MAD pressed the molecule through the layer onto the slab and lifted it off in several ways, and DFT relaxed only the highest point of the lowest one or two, with the height of its centre held and springs that keep its bonds from stretching far, which can raise it. A point whose layer then moved by over 0.8 Å is passed over, so the easiest way in may be lower. It lay 2.6 Å from the slab, and at -0.08 eV against the free molecule in rev-vdW-DF2. So no clear barrier over the gas was seen, but the potential may hide one further in. The layer moved by up to 0.8 Å in that relaxation, so a point further in may lie higher.", "rates": {"about": "By transition-state theory, at kT/h over the highest in free energy of the top and the two sides, with no tunnelling, diffusion or count of equivalent paths. Where two fragments meet, a constant is per site, and is to be multiplied by both coverages. The adsorbate's atoms vibrate harmonically on a rigid slab, with imaginary modes and those under 50 cm⁻¹ raised to that, which understates the entropy of what is loosely bound. They leave out the layer's own vibrations and the entropy of its arrangements.", "°C": [200, 300, 400], "forward": {"rev-vdW-DF2_zero_point_change_to_the_top_eV": -0.02, "rev-vdW-DF2_prefactor_over_the_top_at_300_°C_per_s": "4.6e+12", "log10_rate_constant_per_s": {"rev-vdW-DF2": [9.1, 9.8, 10.2], "r²SCAN+rVV10": [8.6, 9.3, 9.8], "optB88-vdW": [8.0, 8.8, 9.4], "RPBE": [4.6, 6.0, 7.0], "range": [4.5, 3.8, 3.2], "range_without_RPBE": [1.1, 1.0, 0.8]}}, "backward": {"rev-vdW-DF2_zero_point_change_to_the_top_eV": -0.02, "rev-vdW-DF2_prefactor_over_the_top_at_300_°C_per_s": "1.4e+12", "log10_rate_constant_per_s": {"rev-vdW-DF2": [8.6, 9.2, 9.6], "r²SCAN+rVV10": [9.9, 10.3, 10.5], "optB88-vdW": [6.9, 7.8, 8.5], "RPBE": [9.6, 10.1, 10.4], "range": [3.0, 2.5, 2.0], "range_without_RPBE": [3.0, 2.5, 2.0]}}, "from_the_gas": {"about": "Of an ideal gas that is trapped at every collision, and then either leaves or takes this step, on 15 sites a nm². It assumes a free way to where the path begins, which may be a ready hole in the layer, so the real chance may be orders of magnitude lower.", "collisions_per_site_and_s_at_10_Pa": [8000.0, 7300.0, 6700.0], "log10_chance_per_collision_if_the_way_in_is_free": {"rev-vdW-DF2": [0.0, 0.0, 0.0], "r²SCAN+rVV10": [0.0, 0.0, 0.0], "optB88-vdW": [0.0, 0.0, 0.0], "RPBE": [-10.7, -9.6, -8.9], "range": [10.7, 9.6, 8.9], "range_without_RPBE": [0.0, 0.0, 0.0]}}}, "in_rev-vdW-DF2": {"apart": {"SiH2Cl2*": "Si to 2 Mo and 2 Si; H to 1 Mo (×2)", "Cl*": "Cl to 1 Mo", "SiH2Cl*": "Si to 2 Mo and 2 Si; H to 1 Mo"}, "along_the_path": {"before": {"eV_against_the_top_on_the_structures_mesh": -0.35, "parting_Si2–Cl5_Å": 2.14, "bonded": "Si to 2 Mo and 2 Si; H to 1 Mo (×2)"}, "top": {"eV_against_the_top_on_the_structures_mesh": 0.0, "parting_Si2–Cl5_Å": 2.72, "bonded": "Si to 2 Mo and 2 Si; H to 1 Mo (×2); Cl to 1 Si"}, "after": {"eV_against_the_top_on_the_structures_mesh": -0.13, "parting_Si2–Cl5_Å": 3.53, "bonded": "Si to 2 Mo and 2 Si; H to 1 Mo (×2); Cl to 1 Mo and 1 Si"}}, "at_the_top": {"bonds_to_the_slab_Å": {"Si2–Si(s)": [2.43, 2.76], "Si2–Mo(s)": [2.47, 2.52], "H3–Mo(s)": [1.82], "H4–Mo(s)": [1.86], "Cl5–Si(s)": [2.31]}, "own_bonds_Å": {"Cl1–Si2": 2.08, "Si2–H3": 1.72, "Si2–H4": 1.66, "Si2–Cl5": 2.72}, "bader_charge_e": -0.95, "bader_charges_e": {"Cl1": -0.73, "Si2": 1.47, "H3": -0.47, "H4": -0.53, "Cl5": -0.69}, "work_function_eV": {"the_layer_alone": 3.42, "with_it": 3.85}, "wavenumbers_cm-1": "79i 85 103 114 146 203 239 263 527 539 632 1028 1163 1488 1570", "to_the_nearest_spectators_Å": ["Cl5–H(l) 2.62", "Si2–H(l) 2.91", "Cl5–H(l) 2.93"], "structure_Å": "Cl1 0.00 0.00 3.23; Si2 0.65 0.10 1.25; H3 0.40 1.79 1.16; H4 1.47 -1.35 1.18; Cl5 3.11 0.83 2.14; Mo(s) 1.34 -1.38 -0.68; Mo(s) 0.49 1.66 -0.65; Si(s) -1.17 -0.55 -0.22; Si(s) 2.92 0.80 -0.16; H(l) 3.76 3.24 2.98; H(l) -0.59 -2.51 1.57; H(l) 4.03 -1.95 2.11"}}, "doubts": ["Some of these results are doubtful; see the notes after them."], "notes_on_the_results": {"doubts": ["In rev-vdW-DF2 2 of 3 starts of SiH2Cl2* on the clean face didn't stay as they were. The lowest of those became SiHCl2* + H*, 0.31 eV above the given state, which may be short-lived."]}, "run_times": ["a search for a fragment's layers with the learned potential PET-MAD (162 atoms): 3,865 s on 16 vCPUs (AMD EPYC).", "anneals by molecular dynamics, and relaxations with a learned potential, and not DFT (117 atoms): 123 s on one shared H100.", "relaxations with a learned potential, and not DFT (117 atoms): 2 s on one shared H100.", "rev-vdW-DF2 relaxation of a slab in our DFT code, 5 runs (117 atoms): 153 to 322 s each on 16 vCPUs (AMD EPYC, Intel Xeon).", "rev-vdW-DF2 single point on a slab in our DFT code, with a search for lower electronic states, 4 runs (117 to 122 atoms): 31 to 382 s each on 16 vCPUs (AMD EPYC).", "a search for a fragment's poses with the learned potential PET-MAD (77 atoms): 263 s on 16 vCPUs (AMD EPYC).", "a search for a step's saddles with the learned potential PET-MAD, 2 runs (77 to 122 atoms): 544 to 1,619 s each on 16 vCPUs (AMD EPYC).", "a search for a fragment's poses among spectators with the learned potential PET-MAD (122 atoms): 1,076 s on 16 vCPUs (Intel Xeon).", "rev-vdW-DF2 search for a saddle and its ends in our DFT code, with the learned potential PET-MAD choosing the steps (122 atoms): 1,067 s on 16 vCPUs (Intel Xeon).", "r²SCAN+rVV10 single point on a slab in our DFT code, with a search for lower electronic states, 2 runs (117 to 122 atoms): 220 to 651 s each on 16 vCPUs (AMD EPYC, Intel Xeon).", "optB88-vdW single point on a slab in our DFT code, with a search for lower electronic states, 2 runs (117 to 122 atoms): 50 to 85 s each on 16 vCPUs (AMD EPYC, Intel Xeon).", "RPBE single point on a slab in our DFT code, with a search for lower electronic states, 2 runs (117 to 122 atoms): 48 to 68 s each on 16 vCPUs (AMD EPYC, Intel Xeon).", "rev-vdW-DF2 force constants of an adsorbate by finite differences in our DFT code (122 atoms): 530 s on 16 vCPUs (AMD EPYC)."]}